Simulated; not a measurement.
{"formula": "AsO2", "space_group": "P2_1/m", "property": "orbital make-up of the electronic states", "method": {"name": "r²SCAN+rVV10, with Löwdin's projections of the states", "program": "our DFT code", "known_error": "In our tests on 61 crystals, our DFT code and VASP agreed within 0.05 eV on a centre and 1 point on a share nine times in ten, but another choice of orbitals often changes a share by 10 to 60% of itself, and typically moves a centre by 0.1 eV, or by 0.3 for an early metal's d and 0.7 for a metal's p."}, "notes": ["Our DFT code projects the states on free atoms' orbitals, made orthogonal by Löwdin's method, and our own script averages over energy, so counts and shares are approximate.", "A shell's centre is the mean energy of the middle 80% of its filled states, over all its element's atoms, and its marks are the means around their 10% and 90% points. Its count includes its share of the bonds, so a formally empty shell has one too.", "What a shell has below the lowest energy that is counted, as in the 2s bands of N, O and F, is left out, so its count can be short.", "Energies are from the valence-band top, and states are counted down to −12 eV, or −17 for As 4s. A shell may have gaps between its marks, so its centre is a mean and needn't be a level. Weight in a distant band can pull a mark far out, and the centre too.", "The shares of the highest filled and the lowest empty state are means over any states that are degenerate with them. Those within 0.3 eV can differ, since a flatter band nearby can outweigh that state.", "The rest of the states lies in shells that aren't named, such as most elements' outer s, or in no orbital, as between the atoms.", "The remaining notes are on the crystal's structure and ground state.", "The gap in r²SCAN+rVV10 is typically 20 to 30% too narrow, by our tests."], "structure": {"cell": {"a": 4.611, "b": 6.761, "c": 5.31, "beta": 91.56}, "sites": [["As", "2e", 0.208, 0.25, 0.21], ["As", "2e", 0.7121, 0.25, 0.6156], ["O", "2e", 0.3454, 0.25, 0.5373], ["O", "2e", 0.8387, 0.25, 0.3121], ["O", "4f", 0.2058, 0.5519, 0.2124]], "relaxed_in": "r²SCAN+rVV10", "starting_structure": "a calculated one from the Alexandria database"}, "values": {"filled_shells": {"As 4s": {"electrons_per_atom": 1.0, "centre_eV": -7.58, "lower_mark_eV": -11.6, "upper_mark_eV": -0.7}, "As 4p": {"electrons_per_atom": 1.4, "centre_eV": -4.8, "lower_mark_eV": -8.0, "upper_mark_eV": -1.1}, "O 2p": {"electrons_per_atom": 4.9, "centre_eV": -3.11, "lower_mark_eV": -7.6, "upper_mark_eV": -1.0}}, "shares_within_0.3_eV_of_the_valence_band_top_percent": {"O 2p": 60, "As 4s": 19, "As 4p": 17, "the rest": 4}, "shares_within_0.3_eV_of_the_conduction_band_bottom_percent": {"As 4p": 38, "As 4s": 24, "O 2p": 22, "the rest": 17}, "shares_of_the_highest_filled_state_percent": {"O 2p": 58, "As 4s": 20, "As 4p": 18, "the rest": 4}, "shares_of_the_lowest_empty_state_percent": {"As 4p": 39, "As 4s": 23, "O 2p": 20, "the rest": 18}}, "ground_state": {"method": "r²SCAN+rVV10", "program": "our DFT code", "energy_above_hull_meV_per_atom": 33, "magnetic_order": "none"}, "notes_on_the_results": {"notes": ["The remaining notes are on the crystal's structure and ground state.", "The crystal lies 33 meV per atom above another structure of this formula, a measured one (COD 9007637) in space group Pnma."]}, "run_times": {"this_property": ["Our DFT code, r²SCAN+rVV10 single point with density of states (12 atoms, 120 k-points, 1,056-point k-mesh for the density of states): 28 s on 16 vCPUs (AMD EPYC)."]}}